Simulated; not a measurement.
{"molecule": "CdH2", "what": "The cross section and rate for the ionisation of cadmium dihydride by electrons, with its polarisability, in the gas", "formula": "H2Cd", "about": "Each species is calculated as one molecule in vacuum, in its lowest form found. Molecules are chosen to fill series, and some have never been made.", "series": ["The ions of MH2, in the gas", "The ions of CdX2, in the gas"], "method": {"structure": "The lowest form found of the neutral, a singlet, from starts that the learned potential OrbMol-v2 proposed. It was relaxed in ωB97X-D3(BJ), in PySCF.", "cross_section": "The binary-encounter-Bethe (BEB) model of Kim and Rudd (Phys. Rev. A 50, 3954), a formula with no fitted constant, on the binding and kinetic energies of Hartree–Fock orbitals from PySCF 2.15.1. Those are in def2-TZVP. The level with the largest share (100%) of the orbital that ωB97X-D3(BJ)'s ion lacks is moved to ωB97M-V's vertical ionisation energy, as is any that lies above that, and the others keep Hartree–Fock's energies, which are often too deep. The rates depend strongly on those levels, so they're rougher than the peak. It's the total over all the ions that a collision gives, but leaves out excitation followed by autoionisation. Orbitals of like energies are listed together. Atoms beyond Ne have that basis uncontracted, and SBKJC core potentials, after Huo and Kim (Chem. Phys. Lett. 319, 576). Ionisation from those cores is left out.", "on_G₀W₀'s_levels": "The same sum, on ωB97X-D3(BJ)'s orbitals in that basis, with their binding energies from PySCF's G₀W₀ (density-fitted, by analytic continuation), and with no level moved. Each estimates a band of the photoelectron spectrum, without spin–orbit coupling, though beyond about 20 eV a real band often breaks up into satellites. Levels that DFT puts deeper than 40 eV only keep DFT's energies, and are marked so. A level's make-up is Löwdin's, in the free atoms' orbitals.", "dipole_and_polarisability": "ωB97M-V without its VV10 term, in PySCF, with all electrons in x2c-TZVPPall and diffuse functions. The polarisability is the electronic part alone, from the dipole in small static fields."}, "checks_against_measurements": ["On 13 measured peak cross sections of main-group molecules (etchants, CO2 and halides of Si, Ga, Ge and Sn), BEB on Hartree–Fock's levels is off by a mean of 1.54 Å² (20.6%), and it misses the limits that were set beforehand (20% in values, 50% in their differences, and 85% of those with the right sign). Its mean signed error is -9.8%, and its largest is 3.71 Å². Its differences between related molecules are 38% off, and 10 of the 11 that are clearly not zero have the right sign. On those 13, BEB on G₀W₀'s levels is off by 22.7%, and misses the limits too. On 7 more (alcohols, oxides of nitrogen and C2H2), which are too few to judge, the two are off by 12.5% and 20.6%, or 16.1% and 19.5% with a rough value for SiMe4.", "The rates, and the cross sections away from the peak, aren't checked.", "On 240 measured photoelectron bands up to 20 eV, of 50 small closed-shell molecules with no metal (matched in order), G₀W₀ is off by a mean of 0.24 eV (1.6%) and at most 1.0 eV, which passes the limit of 3% that was set beforehand. On 58 measured first bands of closed shells, many with heavy atoms, G₀W₀ is off by a mean of 0.15 eV (1.3%) and at most 0.5 eV, which passes the limit of 3% that was set beforehand. Radicals' aren't checked.", "On 16 measured polarisabilities (of hydrides, halides, three metallocenes and OsO4), ωB97M-V is off by a mean of 0.31 Å³ (3.6%), which passes the limit of 6% that was set beforehand, as do its trends. It had no case like this one, so this counts as unchecked."], "vertical_ionisation_energy_eV": {"ωB97M-V": 10.53, "PBE0-D3(BJ)": 10.27, "r²SCAN-D4": 10.25, "B2GP-PLYP-D3(BJ)": 10.29, "CCSD(T)": 10.41}, "Hartree–Fock_orbitals_[binding_eV,kinetic_eV,electrons]": [[10.5, 15.2, 2, "moved to the ionisation energy"], [11.8, 20.8, 2], [20.6, 107.8, 8], [21.0, 95.9, 2], [85.4, 82.2, 6], [129.8, 55.1, 2]], "BEB_cross_section_Å²": {"12 eV": 0.267, "15 eV": 1.08, "20 eV": 2.11, "30 eV": 3.67, "50 eV": 4.86, "70 eV": 5.1, "100 eV": 4.98, "200 eV": 4.12, "500 eV": 2.57, "1000 eV": 1.61}, "its_peak": {"eV": 73, "Å²": 5.1}, "BEB_rate_coefficient_for_Maxwellian_electrons_m³_per_s": {"kT = 2 eV": {"value": 1.6e-16, "with_the_methods'_highest_and_lowest_ionisation_energies": [1.6e-16, 1.8e-16]}, "kT = 3 eV": {"value": 1.3e-15, "with_the_methods'_highest_and_lowest_ionisation_energies": [1.3e-15, 1.4e-15]}, "kT = 5 eV": {"value": 7.9e-15, "with_the_methods'_highest_and_lowest_ionisation_energies": [7.9e-15, 8.4e-15]}, "kT = 10 eV": {"value": 3.8e-14, "with_the_methods'_highest_and_lowest_ionisation_energies": [3.8e-14, 4e-14]}}, "on_G₀W₀'s_levels": {"G₀W₀_levels_[binding_eV,kinetic_eV,electrons,make-up]": [[10.3, 15.8, 2, "96% H 1s"], [11.8, 23.7, 2, "53% Cd 5s, 38% H 1s"], [18.2, 106.6, 8, "100% Cd 4d"], [18.6, 92.0, 2, "89% Cd 4d"], [74.6, 82.6, 6, "100% Cd 4p", "DFT's"], [114.9, 55.9, 2, "99% Cd 4s", "DFT's"]], "BEB_cross_section_Å²": {"12 eV": 0.312, "15 eV": 1.12, "20 eV": 2.26, "30 eV": 4.0, "50 eV": 5.29, "70 eV": 5.55, "100 eV": 5.45, "200 eV": 4.52, "500 eV": 2.82, "1000 eV": 1.77}, "its_peak": {"eV": 76, "Å²": 5.55}, "BEB_rate_coefficient_for_Maxwellian_electrons_m³_per_s": {"kT = 2 eV": 1.7e-16, "kT = 3 eV": 1.4e-15, "kT = 5 eV": 8.4e-15, "kT = 10 eV": 4.1e-14}, "agreement": "Its first level, at 10.34 eV, is 2% below ωB97M-V's vertical ionisation energy without its spin–orbit shift. Its peak is 9% above that on Hartree–Fock's levels, and its rate at kT = 3 eV is 7% above theirs."}, "in_ωB97M-V": {"dipole_moment_D": 0.0, "mean_polarisability_Å³": 5.26}, "atoms_in_ωB97X-D3(BJ)_Å": "Cd 0.000 0.000 0.000; H 1.562 -0.180 0.581; H -1.563 0.180 -0.580", "run_times": ["ωB97X-D3(BJ) relaxations of a neutral species, with its vibrations, and its single points in four functionals and with spin–orbit coupling, and its ions at that structure, its Hartree–Fock orbitals and its dipole in small fields, in PySCF (3 atoms): 41 s on 4 vCPUs (AMD EPYC).", "ωB97X-D3(BJ) single points of a neutral and its cation, with the neutral's Hartree–Fock orbitals and G0W0 levels, in PySCF (3 atoms): 9 s on 4 vCPUs (AMD EPYC)."]}